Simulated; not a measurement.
{"formula": "C26H22N4O6", "space_group": "P-1", "property": "Bader charges", "method": {"name": "r²SCAN+rVV10, with Bader's analysis of the density", "program": "our DFT code", "known_error": "In our tests on over 100 crystals, our DFT code's and VASP's mean charges of an element differed by 0.01 e in the median, and by about 0.3 e at most, in perchlorates, where our DFT code's match a calculation with all the electrons."}, "notes": ["Sites are numbered by element in the order of the structure's list, and are given only where an element's atoms differ by 0.05 e or more.", "A Bader charge is not an oxidation state: in a salt it's usually smaller, and in an alloy it also counts how the atoms share the space.", "Our own script averages the atoms' charges, and gives any maximum of the density on a bond between two like atoms of a non-metal or metalloid to those atoms."], "caution": "The crystal's structure or ground state is in some doubt; see the notes after the results.", "structure": {"cell": {"a": 7.188, "b": 7.774, "c": 9.765, "alpha": 76.4, "beta": 80.74, "gamma": 85.33}, "sites": [["C", "2i", 0.0014, 0.084, 0.3561], ["C", "2i", 0.1691, 0.9448, 0.5517], ["C", "2i", 0.1715, 0.0299, 0.4087], ["C", "2i", 0.1833, 0.5185, 0.24], ["C", "2i", 0.2299, 0.2791, 0.897], ["C", "2i", 0.2377, 0.2049, 0.7803], ["C", "2i", 0.239, 0.688, 0.2306], ["C", "2i", 0.2609, 0.5425, 0.9978], ["C", "2i", 0.2671, 0.4578, 0.8764], ["C", "2i", 0.284, 0.3104, 0.6446], ["C", "2i", 0.3114, 0.7862, 0.0973], ["C", "2i", 0.3172, 0.4867, 0.6331], ["C", "2i", 0.3242, 0.7127, 0.9796], ["H", "2i", 0.0814, 0.2571, 0.1794], ["H", "2i", 0.1258, 0.4355, 0.3417], ["H", "2i", 0.1958, 0.1986, 1.0033], ["H", "2i", 0.2064, 0.0672, 0.7952], ["H", "2i", 0.2247, 0.7426, 0.3243], ["H", "2i", 0.2929, 0.2578, 0.5502], ["H", "2i", 0.3223, 0.7743, 0.6727], ["H", "2i", 0.3507, 0.5762, 0.5297], ["H", "2i", 0.358, 0.9183, 0.0871], ["H", "2i", 0.3846, 0.7843, 0.8752], ["H", "2i", 0.4428, 0.0332, 0.369], ["O", "2i", 0.0049, 0.8447, 0.7844], ["O", "2i", 0.338, 0.8907, 0.5996], ["O", "2i", 0.3356, 0.0557, 0.3159], ["N", "2i", 0.1926, 0.4476, 0.1273], ["N", "2i", 0.3099, 0.5592, 0.7449]], "relaxed_in": "r²SCAN+rVV10", "starting_structure": "a measured one from the Crystallography Open Database"}, "values": {"mean_charges_e": {"C": 0.29, "H": 0.23, "O": -1.22, "N": -1.32}, "charges_of_unlike_sites_e": {"C1": 0.59, "C2": 0.53, "C3": 0.54, "C4": 0.55, "C5": -0.02, "C6": -0.02, "C7": -0.02, "C8": 0.55, "C9": 0.56, "C10": -0.03, "C11": -0.02, "C12": 0.53, "C13": 0.0, "H1": 0.63, "H2": 0.06, "H3": 0.1, "H4": 0.11, "H5": 0.08, "H6": 0.08, "H7": 0.63, "H8": 0.06, "H9": 0.08, "H10": 0.09, "H11": 0.63}, "mean_basin_volumes_Å3": {"C": 9.9, "H": 4.9, "O": 15.6, "N": 14.0}}, "ground_state": {"method": "r²SCAN+rVV10", "program": "our DFT code", "energy_above_hull_meV_per_atom": 231, "magnetic_order": "none"}, "notes_on_the_results": {"notes": ["The remaining notes are on the crystal's structure and ground state.", "Its volume ends 5% smaller than in the measured structure from which it began. The calculation leaves out thermal and zero-point expansion.", "In our tests on crystals of molecules, so narrow a gap in r²SCAN+rVV10 was typically 25 to 40% narrower than HSE06's, which may itself be too narrow."]}, "run_times": {"this_property": ["Our DFT code, r²SCAN+rVV10 single point with Bader charges (58 atoms, 90 k-points): 68 s on 16 vCPUs (Intel Xeon)."]}}